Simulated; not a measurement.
{"formula": "Ti2NbAu", "space_group": "P4/mmm", "property": "optical response and colour of a metal", "method": {"name": "r²SCAN", "program": "dft", "known_error": "In our tests on 21 metals, its reflectance near 633 nm missed the measured one by 4 percentage points in the median, but by 19 to 28 in copper, TiN and AuAl₂, and in an earlier test by 38 in VN."}, "notes": ["The spectrum is that of independent particles, without local fields or spin–orbit coupling. The free electrons' damping isn't calculated, but taken as 0.1 eV. The transitions between bands are smeared by 0.1 eV, and their lifetimes, which would smooth peaks and dips, are left out.", "A reflectance is a flat surface's at normal incidence, and the colour is that of its mirror reflection in daylight. They and ε are means over polarisations. The film is free-standing and has that mean ε, and the sunlight is AM1.5G. The sphere is far smaller than the wavelength, and a value for a range is a mean over photon energy. The dip is the lowest clear local minimum from 390 to 750 nm, and its place is only rough.", "r²SCAN puts the filled d bands of Au too high, so any transitions from them begin too low, in a true metal by some tenths of an eV.", "The lowest plasmon is taken as the first energy at which ε₁ rises through zero with an ε₂ under 2, or under 5 if that zero is sharp. The strongest peak of energy loss can lie far higher. Over 8 eV ε₁ often grazes zero, so the plasmon can be many eV wide, and another zero could have counted. Its energy hasn't been tested against measurement."], "caution": "The crystal's structure or ground state is in some doubt; see the notes after the results.", "values": {"unscreened_plasma_energy_of_free_electrons_eV": 5.06, "least_unscreened_plasma_energy_over_polarisations_eV": 4.2, "polarisation_of_plasmon_and_onset": "across c", "lowest_plasmon_eV": 12.23, "interband_onset_eV": null, "reflectance_percent": {"450 nm": 52, "550 nm": 55, "633 nm": 60, "650 nm": 61}, "permittivity_at_633_nm": {"ε1": -5.6, "ε2": 22}, "dip_in_reflectance": {"wavelength_nm": 400, "reflectance_percent": 50}, "interband_ε2": {"0.5 eV": 70, "0.75 eV": 56, "1 eV": 42, "1.25 eV": 25, "1.5 eV": 29, "2 eV": 21, "3 eV": 16, "5 eV": 8.2}, "plasmonic_quality_−ε1/ε2_at_633_nm": 0.26, "colour_CIELAB": {"L*": 79, "a*": 2, "b*": 4, "C*": 4}, "sunlight_absorbed_by_an_opaque_piece_percent": 38, "daylight_through_a_10_nm_film_percent": 23, "width_of_hyperbolic_range_eV": 0.0, "absorption_of_a_small_sphere_in_water_um2_per_um3": {"400 to 700 nm": 14, "700 to 1350 nm": 4.6}, "mean_interband_ε2_from_800_to_2500_nm": 41}, "structure": {"cell": {"a": 3.271, "c": 6.352}, "sites": [["Ti", "2g", 0, 0, 0.2419], ["Nb", "1c", 0.5, 0.5, 0], ["Au", "1d", 0.5, 0.5, 0.5]], "relaxed_in": "r²SCAN", "starting_structure": "a calculated one from the Alexandria database"}, "ground_state": {"method": "r²SCAN", "program": "dft", "energy_above_hull_meV_per_atom": 54, "magnetic_order": "none"}, "notes_on_the_results": {"notes": ["The free electrons' plasma energy is 5.06 eV (5.4 across c and 4.2 along c). The plasmon is given for light polarised across c, where the crystal conducts best. With the transitions between bands, the lowest plasmon lies at 12.23 eV, where that polarisation's ε₁ rises through zero and ε₂, with the free electrons' part, is 1.5.", "Up to 8 eV, the mean ε₂ of the transitions between bands has a local peak of 10 at 5.8 eV. For light polarised across c, the ε₂ of the transitions between bands is already over 1 at 0.3 eV, the lowest energy that is looked at, so no onset is given. A clear window, in which it stays under 1 just above the plasmon, is looked for only where the plasmon lies under 5 eV.", "At 633 nm, depending on the polarisation, it reflects 62% across c and 56% along c, a contrast of 7 points by the unrounded values.", "The absorption of a small sphere of it in water has no strong, clear peak between 0.5 and 5 eV, but rises to 60 μm² per μm³ by 5 eV. The sphere's plasmon needs ε₁ near −3.5 and a small ε₂.", "From 2.12 eV to 3.22 eV, ε₁ is negative for one polarisation and positive for another, and that is the widest of several such stretches. But to count as hyperbolic it has to be larger in size than ε₂ in both, and no such range is 0.05 eV wide. Within that stretch it comes nearest at 2.36 eV, where ε is −3.8 + 18i across c and 3.5 + 18i along c.", "The remaining notes are on the crystal's structure and ground state.", "The crystal lies 54 meV per atom above another structure of this formula, one from our own calculations in space group Ama2."]}, "run_times": {"this_property": ["r²SCAN single point with independent-particle optics (4 atoms, 968 k-points, 484-point k-mesh for the optics, 66 bands, k·p interpolation between the k-points): 17 s on 4 vCPUs (AMD EPYC)."]}}